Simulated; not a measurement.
{"formula": "Mg3TiPt4", "space_group": "P4/mmm", "property": "Bader charges", "method": {"name": "r²SCAN, with Bader's analysis of the density", "program": "our DFT code", "known_error": "In our tests on over 100 crystals, our DFT code's and VASP's mean charges of an element differed by 0.01 e in the median, and by about 0.3 e at most, in perchlorates, where our DFT code's match a calculation with all the electrons."}, "notes": ["Sites are numbered by element in the order of the structure's list, and are given only where an element's atoms differ by 0.05 e or more.", "A Bader charge is not an oxidation state: in a salt it's usually smaller, and in an alloy it also counts how the atoms share the space.", "Our own script averages the atoms' charges, and gives any maximum of the density on a bond between two like atoms of a non-metal or metalloid to those atoms.", "Electrons between the atoms, as in an electride, count as an atom's unless the density has a maximum there.", "The values leave out spin–orbit coupling.", "The remaining notes are on the crystal's structure and ground state.", "r²SCAN can give a metal moments that are too large, or that the real one lacks, and can choose the wrong order."], "caution": "The crystal's structure or ground state is in some doubt; see the notes after the results.", "values": {"mean_charges_e": {"Mg": 1.62, "Ti": 1.52, "Pt": -1.59}, "charges_of_unlike_sites_e": {"Pt1": -1.67, "Pt2": -1.51}, "mean_basin_volumes_Å3": {"Mg": 5.2, "Ti": 9.4, "Pt": 24.8}}, "structure": {"cell": {"a": 2.944, "c": 14.304}, "sites": [["Mg", "1a", 0, 0, 0], ["Mg", "2g", 0, 0, 0.2461], ["Ti", "1b", 0, 0, 0.5], ["Pt", "2h", 0.5, 0.5, 0.1236], ["Pt", "2h", 0.5, 0.5, 0.3774]], "relaxed_in": "r²SCAN", "starting_structure": "a calculated one from the Alexandria database"}, "ground_state": {"method": "r²SCAN", "program": "our DFT code", "energy_above_hull_meV_per_atom": 10, "magnetic_order": "ferromagnetic", "kind_of_order_is_decided_in_this_method": false}, "notes_on_the_results": {"notes": ["The remaining notes are on the crystal's structure and ground state.", "The magnetic order is undecided, since the lowest states are too close to rank with confidence."]}, "run_times": {"this_property": ["Our DFT code, r²SCAN single point with Bader charges (8 atoms, 784 k-points, spin-polarised): 79 s on 4 vCPUs (AMD EPYC)."]}}